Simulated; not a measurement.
{"formula": "MgAgZnGa2", "space_group": "Cmcm", "property": "relaxed structure and formation energy", "method": {"name": "r²SCAN", "program": "dft", "known_error": "On alloys and other crystals with few anions or none in our tests, it missed measured formation enthalpies by 0.05 eV per atom and volumes by 1.5% on average. Its competing phases and elements may have used any of our builds. Put on one zero, their energies agreed within 0.13 meV per atom in nine of ten, but about one magnetic run in fifty ended in another state."}, "notes": ["A learned potential took the relaxation's first steps, and DFT finished it. No distortion of lower symmetry was looked for, except any that an order of spins or orbitals brings, so the crystal may be unstable against one.", "The hull is built from a list of measured and predicted phases of these elements, in the same method. Most of those were relaxed by a learned potential and then loosely by DFT, which in a few left the potential's cell as it was.", "In our tests the cohesive energies of 22 transition metals missed by 0.4 eV per atom on average, and a compound carries its elements' errors in proportion.", "The states at the Fermi level are averaged over about 0.1 eV.", "The formation energy is relative to hcp Mg, fcc Ag, hcp Zn and α-Ga.", "Our list of phases has no other structure of this formula, so none was compared."], "values": {"formation_energy_eV_per_atom": -0.015, "energy_above_hull_meV_per_atom": 99, "cohesive_energy_eV_per_atom": 2.36, "band_gap_eV": 0.0, "states_at_fermi_level_per_eV_per_atom": 0.27, "unenhanced_sommerfeld_coefficient_mJ_per_K2_per_mol_of_atoms": 0.63, "density_g_per_cm3": 6.41, "volume_Å3_per_atom": 17.46, "magnetic_order": "none", "dimensions_of_bonding": 3, "is_polar": false, "nearest_neighbours_Å": {"Zn–Ga": 2.6, "Ag–Zn": 2.66, "Mg–Zn": 2.72}, "neighbours": {"Mg": "3 Zn (1 at 2.72 and 2 at 2.77 Å), 8 Ga (2 at 3.10, 4 at 3.12 and 2 at 3.52 Å) and 4 Ag at 3.17 Å", "Ag": "2 Zn at 2.66 Å, 6 Ga (2 at 2.76 and 4 at 2.98 Å) and 4 Mg at 3.17 Å [distorted cuboctahedron]", "Zn": "4 Ga at 2.60 Å, 2 Ag at 2.66 Å and 3 Mg (1 at 2.72 and 2 at 2.77 Å)", "Ga": "2 Zn at 2.60 Å, 3 Ga (2 at 2.74 and 1 at 2.94 Å), 3 Ag (1 at 2.76 and 2 at 2.98 Å) and 4 Mg (1 at 3.10, 2 at 3.12 and 1 at 3.52 Å)"}, "shortest_distances_of_other_pairs_Å": {"Mg–Mg": 3.98, "Ag–Ag": 3.98, "Zn–Zn": 3.98}, "lowest_mixture_of_other_formulas": [{"formula": "Mg2Ga5", "space_group": "I4/mmm", "share_of_atoms": 0.525, "formation_energy_eV_per_atom": -0.137, "structure_is_from": "the Materials Project"}, {"formula": "Ag6Zn7", "space_group": "R-3m", "share_of_atoms": 0.325, "formation_energy_eV_per_atom": -0.052, "structure_is_from": "Alexandria"}, {"formula": "MgAgGa", "space_group": "P-62m", "share_of_atoms": 0.075, "formation_energy_eV_per_atom": -0.156, "structure_is_by_analogy": true}, {"formula": "MgAgZn", "space_group": "Imma", "share_of_atoms": 0.075, "formation_energy_eV_per_atom": -0.17, "structure_is_by_analogy": true}], "energy_above_that_mixture_meV_per_atom": 99}, "structure": {"cell": {"a": 3.976, "b": 9.285, "c": 9.458}, "sites": [["Mg", "4c", 0, 0.4246, 0.25], ["Ag", "4a", 0, 0, 0], ["Zn", "4c", 0, 0.1321, 0.25], ["Ga", "8f", 0, 0.281, 0.5945]], "relaxed_in": "r²SCAN", "before_relaxation": {"source": "a calculated one from the Alexandria database", "space_group": "Cmcm", "cell": {"a": 4.051, "b": 9.251, "c": 9.716}, "sites": [["Mg", "4c", 0, 0.4217, 0.25], ["Ag", "4a", 0, 0, 0], ["Zn", "4c", 0, 0.1274, 0.25], ["Ga", "8f", 0, 0.2828, 0.5952]]}}, "notes_on_the_results": {"notes": ["No lower state came from starting with parallel spins."]}, "run_times": {"relaxation_and_ground_state": ["The learned potential PET-MAD, first guess at the structure, which DFT may not use (10 atoms): 18 s on 4 vCPUs (AMD EPYC).", "r²SCAN single point, 4 runs (10 atoms): from 10 s (48 k-points, spin-polarised) to 19 s (180 k-points, spin-polarised, light settings) on 4 vCPUs, summing to 55 s.", "r²SCAN single point (10 atoms, 640 k-points): 10 s on 16 vCPUs (AMD EPYC).", "r²SCAN relaxation, 2 runs (10 atoms): 14 s (240 k-points, 8 steps) and 17 s (640 k-points, 6 steps) on 16 vCPUs (AMD EPYC).", "r²SCAN single point with band energies (10 atoms, 320 k-points, bands at 242 k-points): 15 s on 16 vCPUs (AMD EPYC).", "Together these used 20 vCPU-minutes."]}}